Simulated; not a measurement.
{"formula": "CaLaCrTaO6", "space_group": "Pc", "property": "infrared spectrum", "method": {"name": "r²SCAN+U (U = 1 eV on Cr), from the harmonic vibrations at Γ and the Born charges, with those charges from Berry phases, and with the electronic permittivity in HSE06", "program": "dft", "known_error": "In our tests of r²SCAN on 200 measured infrared and Raman lines of 41 crystals, half of the frequencies were within 1.6% and nine in ten within 7%, soft ones worst, but no intensity was compared with a measurement; none of those tests was on a magnet."}, "notes": ["In our tests HSE06's electronic permittivity was 5% below the measured one in MnO, and 7 to 25% below PBEsol+U's in four oxides.", "By symmetry, the optical modes are 28A′ + 29A″, seen in both Raman and infrared spectra.", "Only a few kinds of bond are examined in naming a mode's motion, so it may also stretch others.", "The lines are at their harmonic, transverse frequencies. Stability away from Γ wasn't calculated. Intensities are areas, averaged over directions and for a mole of the formula as it's written. A relative one has the largest as 100. Brackets give the direction of the field that is absorbed. Only the main shares of the kinetic energy are given.", "The values leave out spin–orbit coupling.", "The remaining notes are on the crystal's structure and ground state.", "In our tests on oxides, the gap in r²SCAN with a U missed measured ones by 0.5 eV on average, and was about as often too wide as too narrow.", "r²SCAN+U can choose the wrong magnetic order, or give one to a crystal that really has none."], "caution": "The crystal's structure or ground state is in some doubt; see the notes after the results.", "structure": {"cell": {"a": 5.443, "b": 5.569, "c": 10.038, "beta": 122.27}, "sites": [["Ca", "2a", 0, 0.2034, 0], ["La", "2a", 0.4506, 0.2894, 0.4918], ["Cr", "2a", 0.2186, 0.2522, 0.7452], ["Ta", "2a", 0.7205, 0.2472, 0.2443], ["O", "2a", 0.0519, 0.0328, 0.2951], ["O", "2a", 0.3879, 0.458, 0.1977], ["O", "2a", 0.4461, 0.0306, 0.683], ["O", "2a", 0.6153, 0.2868, 0.026], ["O", "2a", 0.8431, 0.2063, 0.468], ["O", "2a", 0.9922, 0.4697, 0.8105]], "relaxed_in": "r²SCAN+U (U = 1 eV on Cr)", "starting_structure": "a calculated one from the Materials Project"}, "values": {"infrared_active_lines": 57, "strongest_line_cm-1": 363, "its_intensity_km_per_mol": 1312, "total_intensity_km_per_mol": 10366, "highest_polar_longitudinal_frequency_cm-1": 762, "lines": [{"frequency_cm-1": 72, "symmetry": "A″ (∥ b)", "relative_intensity": 0, "raman_active": true, "kinetic_energy": "Ta 45%, La 28%"}, {"frequency_cm-1": 84, "symmetry": "A′ (⊥ b)", "relative_intensity": 0, "raman_active": true, "kinetic_energy": "La 48%, Ta 41%"}, {"frequency_cm-1": 106, "symmetry": "A″ (∥ b)", "relative_intensity": 0, "raman_active": true, "kinetic_energy": "La 82%"}, {"frequency_cm-1": 110, "symmetry": "A′ (⊥ b)", "relative_intensity": 4, "raman_active": true, "kinetic_energy": "La 35%, Ta 25%, O 22%"}, {"frequency_cm-1": 127, "symmetry": "A′ (⊥ b)", "relative_intensity": 1, "raman_active": true, "kinetic_energy": "La 46%, O 28%, Ca 19%"}, {"frequency_cm-1": 128, "symmetry": "A″ (∥ b)", "relative_intensity": 0, "raman_active": true, "kinetic_energy": "Ta 54%, O 21%, Cr 17%"}, {"frequency_cm-1": 135, "symmetry": "A″ (∥ b)", "relative_intensity": 2, "raman_active": true, "kinetic_energy": "La 33%, Ca 30%"}, {"frequency_cm-1": 146, "symmetry": "A′ (⊥ b)", "relative_intensity": 4, "raman_active": true, "kinetic_energy": "O 40%, La 36%"}, {"frequency_cm-1": 147, "symmetry": "A″ (∥ b)", "relative_intensity": 3, "raman_active": true, "kinetic_energy": "La 36%, O 27%, Cr 21%"}, {"frequency_cm-1": 151, "symmetry": "A″ (∥ b)", "relative_intensity": 7, "raman_active": true, "kinetic_energy": "La 46%, O 21%, Ta 20%"}, {"frequency_cm-1": 152, "symmetry": "A′ (⊥ b)", "relative_intensity": 49, "raman_active": true, "kinetic_energy": "O 30%, Ca 23%, Ta 19%"}, {"frequency_cm-1": 162, "symmetry": "A″ (∥ b)", "relative_intensity": 0, "raman_active": true, "kinetic_energy": "Cr 51%, Ta 28%"}, {"frequency_cm-1": 162, "symmetry": "A′ (⊥ b)", "relative_intensity": 4, "raman_active": true, "kinetic_energy": "Cr 33%, Ca 23%, La 23%"}, {"frequency_cm-1": 170, "symmetry": "A′ (⊥ b)", "relative_intensity": 4, "raman_active": true, "kinetic_energy": "Cr 48%, O 18%"}, {"frequency_cm-1": 184, "symmetry": "A′ (⊥ b)", "relative_intensity": 7, "raman_active": true, "kinetic_energy": "Ca 57%, O 26%"}, {"frequency_cm-1": 191, "symmetry": "A″ (∥ b)", "relative_intensity": 1, "raman_active": true, "kinetic_energy": "O 38%, Ca 37%, Cr 20%"}, {"frequency_cm-1": 197, "symmetry": "A″ (∥ b)", "relative_intensity": 8, "raman_active": true, "kinetic_energy": "O 66%, Ca 25%"}, {"frequency_cm-1": 203, "symmetry": "A″ (∥ b)", "relative_intensity": 7, "raman_active": true, "kinetic_energy": "O 52%, Ca 39%"}, {"frequency_cm-1": 211, "symmetry": "A″ (∥ b)", "relative_intensity": 33, "raman_active": true, "kinetic_energy": "O 58%, Ca 33%"}, {"frequency_cm-1": 213, "symmetry": "A′ (⊥ b)", "relative_intensity": 1, "raman_active": true, "kinetic_energy": "O 66%, Ca 28%"}, {"frequency_cm-1": 230, "symmetry": "A″ (∥ b)", "relative_intensity": 2, "raman_active": true, "kinetic_energy": "O 54%, Ca 40%"}, {"frequency_cm-1": 234, "symmetry": "A′ (⊥ b)", "relative_intensity": 1, "raman_active": true, "kinetic_energy": "Ca 52%, O 37%"}, {"frequency_cm-1": 250, "symmetry": "A′ (⊥ b)", "relative_intensity": 38, "raman_active": true, "kinetic_energy": "O 69%, Ta 18%"}, {"frequency_cm-1": 257, "symmetry": "A″ (∥ b)", "relative_intensity": 16, "raman_active": true, "kinetic_energy": "O 64%, Ta 18%"}, {"frequency_cm-1": 265, "symmetry": "A′ (⊥ b)", "relative_intensity": 74, "raman_active": true, "kinetic_energy": "O 40%, Cr 31%, Ta 25%"}, {"frequency_cm-1": 272, "symmetry": "A″ (∥ b)", "relative_intensity": 16, "raman_active": true, "kinetic_energy": "O 64%, Ta 16%"}, {"frequency_cm-1": 273, "symmetry": "A′ (⊥ b)", "relative_intensity": 41, "raman_active": true, "kinetic_energy": "O 46%, Cr 23%, Ta 17%"}, {"frequency_cm-1": 284, "symmetry": "A″ (∥ b)", "relative_intensity": 3, "raman_active": true, "kinetic_energy": "O 68%, Ca 16%"}, {"frequency_cm-1": 296, "symmetry": "A′ (⊥ b)", "relative_intensity": 2, "raman_active": true, "kinetic_energy": "O 89%"}, {"frequency_cm-1": 302, "symmetry": "A′ (⊥ b)", "relative_intensity": 17, "raman_active": true, "kinetic_energy": "O 50%, Cr 26%"}, {"frequency_cm-1": 307, "symmetry": "A″ (∥ b)", "relative_intensity": 2, "raman_active": true, "kinetic_energy": "Cr 33%, O 24%, Ca 22%"}, {"frequency_cm-1": 316, "symmetry": "A′ (⊥ b)", "relative_intensity": 2, "raman_active": true, "kinetic_energy": "O 65%"}, {"frequency_cm-1": 319, "symmetry": "A″ (∥ b)", "relative_intensity": 5, "raman_active": true, "kinetic_energy": "O 68%, Cr 29%"}, {"frequency_cm-1": 336, "symmetry": "A″ (∥ b)", "relative_intensity": 10, "raman_active": true, "kinetic_energy": "O 63%, Cr 27%"}, {"frequency_cm-1": 341, "symmetry": "A′ (⊥ b)", "relative_intensity": 32, "raman_active": true, "kinetic_energy": "O 56%, Cr 35%"}, {"frequency_cm-1": 357, "symmetry": "A″ (∥ b)", "relative_intensity": 52, "raman_active": true, "kinetic_energy": "O 90%"}, {"frequency_cm-1": 363, "symmetry": "A′ (⊥ b)", "relative_intensity": 100, "raman_active": true, "kinetic_energy": "O 78%, Cr 17%"}, {"frequency_cm-1": 369, "symmetry": "A′ (⊥ b)", "relative_intensity": 2, "raman_active": true, "kinetic_energy": "O 97%"}, {"frequency_cm-1": 395, "symmetry": "A″ (∥ b)", "relative_intensity": 0, "raman_active": true, "kinetic_energy": "O 95%"}, {"frequency_cm-1": 418, "symmetry": "A′ (⊥ b)", "relative_intensity": 4, "raman_active": true, "kinetic_energy": "O 94%"}, {"frequency_cm-1": 426, "symmetry": "A″ (∥ b)", "relative_intensity": 0, "raman_active": true, "kinetic_energy": "O 98%"}, {"frequency_cm-1": 427, "symmetry": "A′ (⊥ b)", "relative_intensity": 4, "raman_active": true, "kinetic_energy": "O 99%"}, {"frequency_cm-1": 436, "symmetry": "A′ (⊥ b)", "relative_intensity": 2, "raman_active": true, "kinetic_energy": "O 100%"}, {"frequency_cm-1": 443, "symmetry": "A″ (∥ b)", "relative_intensity": 0, "raman_active": true, "kinetic_energy": "O 89%"}, {"frequency_cm-1": 490, "symmetry": "A″ (∥ b)", "relative_intensity": 1, "raman_active": true, "kinetic_energy": "O 99%"}, {"frequency_cm-1": 496, "symmetry": "A′ (⊥ b)", "relative_intensity": 68, "raman_active": true, "kinetic_energy": "O 95%", "motion": "stretches Ta–O"}, {"frequency_cm-1": 519, "symmetry": "A″ (∥ b)", "relative_intensity": 35, "raman_active": true, "kinetic_energy": "O 93%", "motion": "stretches Ta–O and Cr–O"}, {"frequency_cm-1": 526, "symmetry": "A′ (⊥ b)", "relative_intensity": 8, "raman_active": true, "kinetic_energy": "O 96%", "motion": "stretches Ta–O and Cr–O"}, {"frequency_cm-1": 545, "symmetry": "A″ (∥ b)", "relative_intensity": 46, "raman_active": true, "kinetic_energy": "O 90%", "motion": "stretches Ta–O"}, {"frequency_cm-1": 551, "symmetry": "A′ (⊥ b)", "relative_intensity": 3, "raman_active": true, "kinetic_energy": "O 99%", "motion": "stretches Ta–O"}, {"frequency_cm-1": 566, "symmetry": "A″ (∥ b)", "relative_intensity": 2, "raman_active": true, "kinetic_energy": "O 100%", "motion": "stretches Ta–O and Cr–O"}, {"frequency_cm-1": 578, "symmetry": "A′ (⊥ b)", "relative_intensity": 23, "raman_active": true, "kinetic_energy": "O 98%", "motion": "stretches Ta–O and Cr–O"}, {"frequency_cm-1": 589, "symmetry": "A″ (∥ b)", "relative_intensity": 8, "raman_active": true, "kinetic_energy": "O 95%", "motion": "stretches Ta–O and Cr–O"}, {"frequency_cm-1": 591, "symmetry": "A′ (⊥ b)", "relative_intensity": 32, "raman_active": true, "kinetic_energy": "O 98%", "motion": "stretches Ta–O and Cr–O"}, {"frequency_cm-1": 643, "symmetry": "A″ (∥ b)", "relative_intensity": 0, "raman_active": true, "kinetic_energy": "O 98%", "motion": "stretches Ta–O"}, {"frequency_cm-1": 760, "symmetry": "A′ (⊥ b)", "relative_intensity": 0, "raman_active": true, "kinetic_energy": "O 100%", "motion": "stretches Ta–O"}, {"frequency_cm-1": 761, "symmetry": "A″ (∥ b)", "relative_intensity": 0, "raman_active": true, "kinetic_energy": "O 100%", "motion": "stretches Ta–O"}]}, "ground_state": {"method": "r²SCAN+U", "program": "dft", "energy_above_hull_meV_per_atom": 70, "magnetic_order": "antiferromagnetic"}, "notes_on_the_results": {"notes": ["The Born charges, as means over directions and each element's atoms, are 2.49 for Ca, 4.28 for La, 2.22 for Cr, 6.66 for Ta and −2.61 for O. A line's dipole needn't follow from the mean Born charges, since their principal values run from −4.09 to −1.58 for O.", "The remaining notes are on the crystal's structure and ground state.", "The lowest calculated mixture of competing phases rests on the fitted energy of Cr, with which that metal's compounds are usually off by 0.1 eV for each of its atoms, and seldom by over 0.3. Alloys and other metal-rich compounds of Cr are left out in r²SCAN+U, and one of them might lower the mixture."]}, "run_times": {"this_property": ["r²SCAN+U finite-difference Γ-point phonons with their ground state (40 atoms, 32 k-points, spin-polarised): 37 min on 16 vCPUs (AMD EPYC).", "r²SCAN+U single point with Berry-phase polarisation, 61 runs (40 atoms, 48 k-points, spin-polarised): 60 s to 3.2 min each on 16 vCPUs, summing to 2.1 h.", "HSE06 single point (40 atoms, 12 k-points, spin-polarised): 8.7 min on 16 vCPUs (AMD EPYC).", "HSE06 DFPT permittivity and Born charges with their ground state (40 atoms, 12 k-points, further k-points of its own for the field's response, spin-polarised): 18 min on 32 vCPUs (Intel Xeon).", "Together these used 55 vCPU-hours."]}}